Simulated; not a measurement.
{"material": "amorphous SiO₂/largely crystalline HfO₂ with an oxide layer of Pr", "family": "dipole layers between amorphous silica and largely crystalline hafnia", "design": {"dopant": "Pr", "codopant": null, "share": 50}, "added_cations_1e14_per_cm2": {"Pr": 7.26}, "method": "Learned potentials made this structure. NEP89 quenched the two films, and PET-MAD relaxed them, and then, with every mass set to 25 u, melted the middle of the stack at 5000 K, held it at 3200 K for 4.5 ps, cooled it to 1400 K in 9 ps and then to 100 K, and relaxed it. r²SCAN in our DFT code at 500 eV (PAW, Γ point, dipole correction) then relaxed it for up to 12 steps, towards 0.12 eV/Å. Atoms tagged 0 stayed where the potentials put them, and those tagged 2 moved as one body. The undoped stacks' and crystalline oxides' values were calculated beforehand in our DFT code, with the same PAW files. A threshold shift is the vacuum step of a blank, which is the same stack with a layer of HfO₂, less this stack's. The learned potential is poor for open 4f shells, so it melted La in place of Pr, and only the DFT relaxation tells the two apart. There Pr is trivalent, with its 4f electrons held in the core, so their levels are left out of the gap.", "check_against_measurements": "This method missed its check: for six elements, differences between mean shifts were 0.32 V off, where 0.25 was allowed and predicting no change gives 0.44. That supports a large change's direction, and not its size. The other quantities are unchecked. No measured shift was compared for Pr.", "limits": "There is no silicon channel, gate metal or fixed charge, and the layer was put at the interface by hand. The potentials have no explicit long-range electrostatics. PET-MAD's energies favour large dipoles more than r²SCAN's do, so it probably exaggerates differences between layers. The slab's free faces can set its gap. The melt's height is fixed by an assumed volume for each oxide, which the added thickness mostly repeats.", "note": "This is one small glass. Its step scatters from glass to glass by 0.6 to 1.2 V, depending on the layer, so only the mean of many is a prediction. A state's shares are as our DFT code divides it among the atoms, and another division would give other shares.", "caution": "Some of these results are doubtful; see the notes after them.", "zero_of_the_shifts": "The blank only adds HfO₂ to HfO₂, which should shift nothing, yet its vacuum step lies 0.26 ± 0.05 V from that of the stack with no layer, for an unknown cause. So the zero of these shifts is unsure by about that much, and those from the blank were mostly more negative than the measured ones.", "threshold_shift_of_all_cells_V": {"mean": -0.682, "standard_error": 0.071, "cells": 128, "mean_from_the_stack_with_no_layer": -0.417}, "r2SCAN": {"vacuum_step_hafnia_less_silica_eV": -0.23, "slab_gap_eV": 4.159, "highest_filled_state_shares": {"O": 0.95, "Si": 0.0, "Hf": 0.05, "Pr": 0.0}, "lowest_empty_state_shares": {"O": 0.65, "Si": 0.09, "Hf": 0.03, "Pr": 0.23}, "threshold_shift_V": -0.544, "largest_force_left_eV_per_angstrom": 0.106, "dopants": {"Pr": {"effective_coordination_number": 5.6, "oxygen_bond_angstrom": 2.388, "share_of_its_oxygens_on_Si": 0.28, "share_of_its_oxygens_on_Hf": 0.72}}, "Si_O_Si_bridges": 44, "oxygens_on_one_Si": 8, "O_O_bonds": 0}, "structure_from_the_learned_potentials": {"cell_angstrom": [10.5, 10.5, 29.0], "elements": "O O O O O O Si O O O O Si O Si O O O O O O Si Si O O O Si O O Si Si O O Si O O O Si Si O O O Si O Si O Si O O O O O Si Si Si O O Si Si O Si O Si O Si O O O Si O O O Si O O O Hf O O O Hf Hf Hf O O O Hf Hf O O O O O O O O O O O Hf O O Hf O Hf O Hf O O Hf Hf O O Hf O O Hf Hf Hf O O O O O Hf Hf Hf O O O O O O Hf O O O Hf Hf O O Hf Hf O O Pr O O O Pr O O O Pr O O Pr Pr O O O Pr O Pr Pr", "tags": "10001101011011010100010001101011110100110100101110011000110110110010001012112222121121221212222111111221211221212112211222212111121221121112221211111111111111111111", "positions_angstrom": [[0.164, 5.311, 12.439], [0.661, 9.747, 8.064], [6.392, 0.08, 5.799], [7.056, 6.276, 7.689], [9.228, 1.266, 11.838], [6.624, 4.379, 9.573], [3.548, 4.322, 8.31], [4.864, 1.073, 12.626], [1.014, 5.761, 5.441], [2.207, 8.654, 10.157], [3.508, 9.323, 12.396], [2.032, 4.522, 5.74], [3.867, 6.888, 11.524], [6.609, 9.34, 9.836], [0.21, 8.219, 5.946], [8.765, 2.174, 9.38], [8.786, 9.761, 6.789], [3.617, 5.388, 9.497], [6.623, 9.384, 8.213], [3.448, 2.837, 8.958], [7.683, 5.137, 8.62], [2.781, 8.138, 11.596], [4.848, 4.446, 7.341], [6.923, 8.059, 5.863], [3.56, 4.6, 5.088], [10.302, 6.074, 9.418], [5.013, 4.354, 11.568], [0.083, 6.417, 7.852], [1.675, 9.98, 9.35], [8.781, 2.547, 7.813], [7.032, 7.955, 10.48], [2.56, 4.577, 11.82], [0.111, 6.965, 12.225], [9.469, 7.566, 13.158], [0.452, 0.403, 5.685], [0.843, 2.758, 11.736], [10.4, 6.648, 6.242], [6.131, 1.59, 6.366], [0.679, 4.763, 9.906], [6.156, 9.381, 12.942], [1.228, 3.154, 5.291], [0.993, 4.332, 11.438], [7.602, 1.926, 6.925], [0.953, 1.858, 6.252], [0.031, 7.188, 10.592], [5.069, 4.354, 5.734], [8.75, 5.769, 9.633], [5.181, 9.845, 10.484], [6.98, 2.472, 11.332], [2.431, 1.623, 6.861], [10.278, 2.245, 7.306], [0.347, 1.202, 11.749], [8.099, 1.494, 10.674], [3.51, 1.493, 8.054], [5.62, 2.829, 5.414], [5.017, 1.381, 7.52], [4.951, 10.049, 12.092], [6.598, 4.068, 11.183], [8.871, 6.285, 5.756], [3.811, 5.32, 11.091], [0.884, 0.423, 10.436], [7.275, 6.494, 6.097], [7.457, 4.987, 12.123], [0.978, 0.497, 14.752], [2.263, 4.556, 7.352], [8.531, 4.134, 7.681], [7.623, 0.034, 10.304], [10.399, 9.663, 6.618], [6.222, 5.468, 5.342], [3.064, 0.186, 8.863], [1.588, 7.599, 12.584], [7.186, 9.444, 6.678], [7.602, 6.849, 20.291], [4.041, 10.389, 23.9], [7.54, 9.385, 19.871], [9.335, 8.317, 19.796], [9.277, 2.743, 21.898], [7.537, 7.949, 23.854], [7.543, 10.392, 23.902], [5.788, 3.99, 23.482], [5.676, 2.748, 19.695], [7.54, 1.332, 22.377], [2.481, 1.748, 18.097], [7.109, 7.403, 15.141], [4.038, 2.696, 23.849], [2.475, 2.793, 19.77], [4.043, 6.576, 22.376], [9.29, 0.212, 22.088], [4.146, 9.353, 19.709], [4.037, 5.14, 23.908], [0.427, 6.781, 20.187], [2.283, 2.736, 21.897], [0.543, 5.136, 23.912], [9.285, 7.99, 21.897], [5.792, 0.213, 22.085], [7.544, 1.51, 20.233], [4.725, 4.252, 14.634], [2.279, 9.346, 17.732], [5.903, 3.618, 16.008], [4.148, 6.287, 16.574], [0.5, 1.969, 20.097], [5.792, 9.242, 23.474], [5.786, 2.74, 21.894], [3.923, 5.51, 18.585], [7.538, 5.141, 23.912], [9.083, 2.758, 19.783], [6.015, 1.449, 18.144], [0.533, 2.694, 23.853], [9.287, 3.991, 23.487], [5.808, 8.222, 19.784], [5.792, 5.461, 22.092], [4.07, 1.57, 20.266], [7.54, 6.58, 22.382], [4.051, 6.829, 20.205], [7.364, 4.01, 19.82], [2.294, 9.238, 23.475], [0.544, 6.574, 22.38], [5.646, 7.624, 16.445], [5.162, 1.756, 15.459], [2.299, 7.985, 21.89], [7.532, 2.698, 23.855], [4.047, 7.947, 23.848], [9.291, 5.464, 22.1], [2.406, 8.407, 19.71], [4.04, 1.327, 22.375], [0.548, 5.85, 18.367], [2.321, 6.927, 18.295], [5.151, 3.918, 17.884], [9.296, 9.443, 18.012], [0.548, 7.944, 23.847], [9.147, 6.946, 18.218], [2.292, 5.458, 22.09], [9.291, 9.243, 23.48], [9.616, 4.362, 18.557], [4.09, 4.093, 20.072], [0.541, 10.385, 23.906], [7.68, 5.563, 18.635], [7.558, 0.128, 18.16], [0.415, 6.29, 16.388], [2.288, 0.21, 22.086], [0.539, 1.326, 22.379], [2.289, 3.99, 23.482], [4.352, 8.88, 15.711], [5.793, 7.989, 21.89], [0.605, 0.429, 17.944], [7.596, 2.84, 15.099], [2.011, 4.443, 18.6], [2.497, 0.875, 15.158], [6.972, 0.766, 14.283], [8.976, 1.775, 17.991], [0.555, 9.532, 15.349], [0.909, 0.537, 13.097], [7.171, 7.195, 12.609], [7.709, 10.252, 16.114], [5.896, 6.62, 18.387], [3.606, 2.518, 13.792], [9.156, 8.149, 15.937], [7.479, 4.881, 16.749], [6.056, 9.1, 17.833], [0.617, 9.389, 19.9], [9.391, 3.504, 16.13], [10.499, 1.614, 15.408], [4.134, 0.318, 17.217], [2.347, 7.758, 15.949]]}, "structure_after_r2SCAN": {"cell_angstrom": [10.5, 10.5, 29.0], "elements": "O O O O O O Si O O O O Si O Si O O O O O O Si Si O O O Si O O Si Si O O Si O O O Si Si O O O Si O Si O Si O O O O O Si Si Si O O Si Si O Si O Si O Si O O O Si O O O Si O O O Hf O O O Hf Hf Hf O O O Hf Hf O O O O O O O O O O O Hf O O Hf O Hf O Hf O O Hf Hf O O Hf O O Hf Hf Hf O O O O O Hf Hf Hf O O O O O O Hf O O O Hf Hf O O Hf Hf O O Pr O O O Pr O O O Pr O O Pr Pr O O O Pr O Pr Pr", "tags": "10001101011011010100010001101011110100110100101110011000110110110010001012112222121121221212222111111221211221212112211222212111121221121112221211111111111111111111", "positions_angstrom": [[0.181, 5.417, 12.418], [0.661, 9.747, 8.064], [6.392, 0.08, 5.799], [7.056, 6.276, 7.689], [9.213, 1.212, 11.811], [6.623, 4.364, 9.554], [3.548, 4.322, 8.31], [4.875, 1.155, 12.383], [1.014, 5.761, 5.441], [2.187, 8.696, 10.166], [3.538, 9.343, 12.402], [2.032, 4.522, 5.74], [3.85, 6.901, 11.501], [6.578, 9.33, 9.826], [0.21, 8.219, 5.946], [8.774, 2.174, 9.375], [8.786, 9.761, 6.789], [3.616, 5.406, 9.479], [6.623, 9.384, 8.213], [3.448, 2.837, 8.958], [7.683, 5.137, 8.62], [2.804, 8.184, 11.585], [4.848, 4.446, 7.341], [6.923, 8.059, 5.863], [3.56, 4.6, 5.088], [10.291, 6.129, 9.415], [4.987, 4.326, 11.508], [0.083, 6.417, 7.852], [1.667, 10.007, 9.335], [8.781, 2.547, 7.813], [7.063, 7.953, 10.418], [2.555, 4.576, 11.805], [0.13, 7.063, 12.191], [9.496, 7.718, 13.089], [0.452, 0.403, 5.685], [0.683, 2.868, 11.618], [10.4, 6.648, 6.242], [6.131, 1.59, 6.366], [0.729, 4.867, 9.881], [6.212, 9.48, 12.806], [1.228, 3.154, 5.291], [0.973, 4.419, 11.412], [7.602, 1.926, 6.925], [0.953, 1.858, 6.252], [0.011, 7.27, 10.561], [5.069, 4.354, 5.734], [8.755, 5.763, 9.632], [5.115, 9.766, 10.412], [7.04, 2.531, 11.367], [2.431, 1.623, 6.861], [10.278, 2.245, 7.306], [0.335, 1.284, 11.635], [8.084, 1.505, 10.654], [3.51, 1.493, 8.054], [5.62, 2.829, 5.414], [5.017, 1.381, 7.52], [4.951, 10.095, 12.013], [6.598, 4.113, 11.173], [8.871, 6.285, 5.756], [3.805, 5.337, 11.073], [0.848, 0.524, 10.311], [7.275, 6.494, 6.097], [7.416, 5.074, 12.093], [1.139, 0.801, 14.539], [2.263, 4.556, 7.352], [8.531, 4.134, 7.681], [7.519, 0.088, 10.29], [10.399, 9.663, 6.618], [6.222, 5.468, 5.342], [3.064, 0.186, 8.863], [1.604, 7.672, 12.578], [7.186, 9.444, 6.678], [7.732, 7.27, 19.891], [4.164, 10.829, 23.5], [7.652, 9.815, 19.489], [9.444, 8.72, 19.414], [9.401, 3.183, 21.499], [7.661, 8.389, 23.455], [7.666, 10.832, 23.503], [5.912, 4.43, 23.083], [5.806, 3.192, 19.301], [7.663, 1.772, 21.978], [2.623, 2.182, 17.711], [7.211, 7.695, 14.924], [4.162, 3.136, 23.45], [2.605, 3.222, 19.37], [4.167, 7.017, 21.977], [9.414, 0.653, 21.689], [4.262, 9.784, 19.335], [4.161, 5.58, 23.508], [0.53, 7.198, 19.788], [2.407, 3.176, 21.498], [0.667, 5.576, 23.513], [9.409, 8.43, 21.497], [5.916, 0.654, 21.686], [7.653, 1.938, 19.828], [4.925, 4.502, 14.407], [2.393, 9.756, 17.406], [6.098, 3.814, 15.749], [4.229, 6.716, 16.204], [0.627, 2.378, 19.698], [5.916, 9.682, 23.075], [5.909, 3.18, 21.495], [4.029, 5.934, 18.207], [7.662, 5.581, 23.512], [9.198, 3.175, 19.396], [6.208, 1.972, 17.654], [0.657, 3.134, 23.453], [9.411, 4.431, 23.087], [5.929, 8.66, 19.407], [5.915, 5.901, 21.693], [4.219, 2.001, 19.851], [7.664, 7.02, 21.983], [4.167, 7.265, 19.808], [7.506, 4.438, 19.453], [2.417, 9.678, 23.076], [0.667, 7.014, 21.98], [5.709, 8.059, 16.112], [5.299, 1.982, 15.12], [2.423, 8.426, 21.491], [7.656, 3.138, 23.456], [4.171, 8.387, 23.448], [9.415, 5.904, 21.7], [2.52, 8.827, 19.332], [4.163, 1.768, 21.975], [0.668, 6.249, 17.968], [2.412, 7.344, 17.913], [5.322, 4.399, 17.559], [9.412, 9.85, 17.664], [0.672, 8.385, 23.447], [9.251, 7.339, 17.81], [2.415, 5.898, 21.69], [9.414, 9.683, 23.08], [9.755, 4.759, 18.182], [4.205, 4.528, 19.7], [0.665, 10.825, 23.506], [7.775, 5.961, 18.232], [7.686, 0.533, 17.755], [0.523, 6.634, 15.989], [2.412, 0.65, 21.687], [0.662, 1.766, 21.98], [2.413, 4.43, 23.083], [4.455, 9.321, 15.351], [5.916, 8.429, 21.491], [0.726, 0.846, 17.672], [7.754, 3.079, 14.763], [2.138, 4.86, 18.209], [2.666, 1.14, 14.909], [7.045, 1.04, 13.92], [9.125, 2.176, 17.608], [0.659, 9.875, 15.157], [1.06, 0.657, 12.901], [7.235, 7.301, 12.587], [7.868, 10.556, 15.733], [6.02, 7.062, 18.002], [3.756, 2.744, 13.565], [9.274, 8.498, 15.657], [7.634, 5.168, 16.391], [6.14, 9.569, 17.473], [0.727, 9.811, 19.551], [9.541, 3.855, 15.819], [10.731, 1.999, 15.115], [4.25, 0.679, 16.919], [2.441, 8.192, 15.628]]}, "notes_on_the_results": {"known_limit": "Where our DFT code holds a lanthanide's 4f shell in the core, it uses pslibrary's PAW files with an added f projector. That projector was set by agreement with VASP, so a repeat in VASP isn't wholly independent. "}, "run_times": ["melt and quench of 2 cells with the learned potential PET-MAD, 64 runs (164 atoms): 1,977 to 4,476 s each on 4 vCPUs (AMD EPYC, Intel Xeon).", "r²SCAN relaxation in our DFT code, 128 runs (164 atoms): 141 to 1,120 s each on 16 vCPUs (AMD EPYC, Intel Xeon).", "HSE06 single point in our DFT code, 4 runs (164 atoms): 504 to 854 s each on 16 vCPUs (AMD EPYC, Intel Xeon)."]}